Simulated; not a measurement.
{"material": "amorphous SiO₂/largely crystalline HfO₂ with an oxide layer of 75% Sr and 25% Sc", "family": "dipole layers between amorphous silica and largely crystalline hafnia", "design": {"dopant": "Sc", "codopant": "Sr", "share": 75}, "added_cations_1e14_per_cm2": {"Sc": 1.81, "Sr": 5.44}, "method": "Learned potentials made this structure. NEP89 quenched the two films, and PET-MAD relaxed them, and then, with every mass set to 25 u, melted the middle of the stack at 5000 K, held it at 3200 K for 4.5 ps, cooled it to 1400 K in 9 ps and then to 100 K, and relaxed it. r²SCAN at 500 eV (PAW, Γ point, dipole correction) then relaxed it for up to 12 steps, towards 0.12 eV/Å. Atoms tagged 0 stayed where the potentials put them, and those tagged 2 moved as one body. The undoped stacks' and crystalline oxides' values were calculated beforehand in the DFT code, with the same PAW files. A threshold shift is the vacuum step of a blank, which is the same stack with a layer of HfO₂, less this stack's.", "check_against_measurements": "This method missed its check: for six elements, differences between mean shifts were 0.32 V off, where 0.25 was allowed and predicting no change gives 0.44. That supports a large change's direction, and not its size. The other quantities are unchecked. Measured with Sc alone, in other stacks: −0.05 V for a whole film of its oxide, with fixed charge taken out (Adachi et al., ECS Transactions 11(4), 157, 2007). Measured with Sr alone, in other stacks: the most negative of five caps of unknown dose (Kirsch et al., Applied Physics Letters, 2008), whose shifts were 0.25 to 0.6 V in size (Sivasubramani et al., VLSI Symposium 2007).", "limits": "There is no silicon channel, gate metal or fixed charge, and the layer was put at the interface by hand. The potentials have no explicit long-range electrostatics. PET-MAD's energies favour large dipoles more than r²SCAN's do, so it probably exaggerates differences between layers. The slab's free faces can set its gap. The melt's height is fixed by an assumed volume for each oxide, which the added thickness mostly repeats.", "note": "This is one small glass. Its step scatters from glass to glass by 0.6 to 1.2 V, depending on the layer, so only the mean of many is a prediction. A state's shares are as the DFT code divides it among the atoms, and another division would give other shares.", "zero_of_the_shifts": "The blank only adds HfO₂ to HfO₂, which should shift nothing, yet its vacuum step lies 0.26 ± 0.05 V from that of the stack with no layer, for an unknown cause. So the zero of these shifts is unsure by about that much, and those from the blank were mostly more negative than the measured ones.", "threshold_shift_of_all_cells_V": {"mean": -0.955, "standard_error": 0.077, "cells": 127, "mean_from_the_stack_with_no_layer": -0.691}, "r2SCAN": {"vacuum_step_hafnia_less_silica_eV": -1.034, "slab_gap_eV": 3.695, "highest_filled_state_shares": {"Si": 0.01, "O": 0.94, "Hf": 0.01, "Sc": 0.04, "Sr": 0.01}, "lowest_empty_state_shares": {"Si": 0.0, "O": 0.4, "Hf": 0.6, "Sc": 0.0, "Sr": 0.0}, "threshold_shift_V": -1.048, "largest_force_left_eV_per_angstrom": 0.054, "dopants": {"Sc": {"effective_coordination_number": 4.68, "oxygen_bond_angstrom": 2.047, "share_of_its_oxygens_on_Si": 0.44, "share_of_its_oxygens_on_Hf": 0.44}, "Sr": {"effective_coordination_number": 4.96, "oxygen_bond_angstrom": 2.518, "share_of_its_oxygens_on_Si": 0.43, "share_of_its_oxygens_on_Hf": 0.52}}, "Si_O_Si_bridges": 44, "oxygens_on_one_Si": 8, "O_O_bonds": 0}, "structure_from_the_learned_potentials": {"cell_angstrom": [10.5, 10.5, 29.0], "elements": "Si Si Si O O Si O Si O O O O O Si O Si O Si O O O Si O O Si O O O O O Si Si Si O Si Si O Si O O O O Si O Si O O O O O Si Si O O O Si Si O O O Si O O Si O O O O O O O O Hf O O O Hf O O O O O O O O O O O Hf Hf O O O O Hf O Hf Hf Hf Hf Hf O O O O Hf O Hf O Hf Hf O O O O Hf O O Hf O Hf Hf Hf O O Hf Hf O Hf Hf O O O O Hf O O O O O O O O O Sc O O O Sr Sr Sr O Sr Sc Sr O Sr O O O O", "tags": "10000010011110101010001000001111110011000001101000111111111011110110100012221221221222211111122111212121121212221121112221122111221221211122122111111111111111111", "positions_angstrom": [[3.477, 5.948, 11.989], [4.351, 6.326, 8.935], [2.448, 8.462, 8.086], [2.838, 4.144, 6.246], [7.627, 9.33, 5.388], [5.653, 1.527, 7.835], [5.226, 0.657, 9.124], [7.677, 0.293, 6.083], [6.146, 0.677, 6.516], [0.614, 3.348, 13.526], [7.587, 0.881, 13.589], [3.712, 6.17, 10.414], [3.756, 7.442, 12.64], [7.079, 5.138, 6.188], [7.714, 9.865, 11.355], [1.261, 4.443, 6.496], [1.09, 3.75, 10.736], [0.442, 7.311, 6.437], [4.766, 8.86, 10.574], [1.574, 8.473, 6.703], [0.241, 3.421, 5.695], [9.214, 2.897, 6.011], [6.717, 4.946, 13.957], [8.537, 1.519, 5.352], [8.112, 7.9, 6.018], [5.745, 7.101, 8.777], [7.882, 7.853, 7.639], [10.353, 6.924, 7.887], [9.24, 4.171, 9.738], [8.798, 1.536, 16.373], [0.092, 7.569, 9.356], [9.199, 10.119, 10.728], [6.188, 5.314, 12.499], [0.343, 6.186, 10.191], [7.291, 6.694, 8.628], [4.309, 4.074, 6.924], [5.678, 9.33, 12.982], [7.264, 9.953, 12.949], [3.362, 9.729, 8.434], [4.557, 2.524, 7.237], [8.149, 4.062, 5.627], [8.451, 0.153, 7.5], [8.473, 1.536, 8.369], [9.555, 8.647, 10.008], [4.151, 10.184, 9.807], [7.405, 5.312, 7.78], [1.464, 8.406, 9.366], [3.285, 7.091, 8.0], [7.002, 2.208, 8.439], [9.685, 7.836, 5.584], [5.111, 8.171, 12.008], [8.333, 4.999, 10.812], [8.058, 6.453, 10.023], [6.825, 4.489, 11.218], [9.066, 5.167, 12.209], [0.632, 10.02, 13.396], [3.217, 1.162, 12.443], [9.134, 0.939, 9.773], [2.028, 0.361, 13.213], [4.376, 4.826, 8.359], [1.545, 3.742, 12.309], [6.199, 6.932, 12.071], [2.837, 2.746, 12.306], [0.318, 4.602, 9.609], [0.984, 4.418, 8.115], [3.351, 0.508, 10.941], [3.694, 1.313, 16.044], [9.368, 2.627, 7.609], [10.288, 10.178, 11.933], [7.318, 6.586, 5.454], [1.026, 5.926, 5.858], [5.529, 4.662, 5.999], [1.212, 10.075, 19.491], [3.802, 6.552, 21.826], [6.289, 1.306, 23.585], [3.802, 10.052, 21.827], [6.372, 2.951, 19.448], [6.332, 6.552, 21.628], [1.084, 6.548, 21.649], [5.51, 4.822, 19.872], [6.288, 4.804, 23.582], [3.49, 1.298, 23.646], [5.078, 1.34, 19.96], [8.729, 8.3, 23.648], [1.044, 4.799, 23.605], [6.289, 8.309, 23.578], [9.059, 3.045, 21.833], [4.598, 4.915, 12.545], [6.262, 10.045, 19.553], [3.743, 8.385, 18.015], [7.565, 8.524, 19.379], [10.497, 4.818, 19.923], [8.579, 8.585, 16.479], [6.331, 10.059, 21.624], [2.341, 6.549, 23.228], [10.096, 10.111, 18.194], [1.378, 6.549, 19.5], [9.436, 4.834, 17.851], [10.176, 1.297, 22.128], [9.196, 1.545, 18.288], [7.582, 10.05, 23.213], [2.405, 8.335, 19.638], [1.086, 10.05, 21.647], [2.648, 3.072, 17.845], [2.651, 6.609, 17.765], [2.341, 3.048, 23.228], [0.069, 6.628, 17.907], [10.174, 4.797, 22.131], [5.201, 3.05, 17.844], [7.582, 6.55, 23.215], [2.341, 10.049, 23.229], [9.058, 10.048, 21.831], [10.422, 8.252, 20.016], [2.396, 1.305, 19.666], [6.334, 3.048, 21.625], [1.388, 3.122, 19.529], [2.581, 4.852, 19.617], [7.507, 1.072, 19.259], [7.582, 3.046, 23.214], [3.489, 8.299, 23.645], [4.92, 4.802, 22.109], [3.831, 4.824, 17.843], [6.393, 6.679, 19.456], [1.086, 3.044, 21.646], [3.804, 3.051, 21.829], [9.219, 8.156, 18.254], [3.753, 1.304, 18.076], [3.915, 8.449, 15.934], [4.919, 8.303, 22.107], [4.921, 1.302, 22.108], [2.47, 10.084, 17.837], [1.045, 8.301, 23.605], [8.728, 4.796, 23.646], [3.631, 4.858, 15.904], [10.175, 8.3, 22.13], [8.009, 6.269, 18.334], [10.412, 1.394, 20.028], [5.077, 8.268, 19.948], [1.045, 1.301, 23.605], [8.731, 1.296, 23.647], [0.111, 3.016, 17.922], [9.059, 6.549, 21.836], [3.488, 4.801, 23.643], [5.04, 10.076, 18.005], [8.41, 10.333, 15.377], [2.086, 5.337, 12.535], [6.376, 9.994, 15.594], [8.094, 8.812, 13.756], [4.885, 3.183, 14.768], [6.598, 7.496, 15.661], [2.216, 6.843, 15.239], [8.108, 3.446, 18.635], [8.744, 3.385, 14.094], [4.58, 10.24, 15.098], [9.603, 7.418, 12.55], [10.358, 0.263, 14.586], [1.156, 2.099, 15.68], [9.401, 4.703, 15.969], [4.475, 1.114, 13.417], [5.231, 6.668, 17.84], [0.912, 8.458, 13.675]]}, "structure_after_r2SCAN": {"cell_angstrom": [10.5, 10.5, 29.0], "elements": "Si Si Si O O Si O Si O O O O O Si O Si O Si O O O Si O O Si O O O O O Si Si Si O Si Si O Si O O O O Si O Si O O O O O Si Si O O O Si Si O O O Si O O Si O O O O O O O O Hf O O O Hf O O O O O O O O O O O Hf Hf O O O O Hf O Hf Hf Hf Hf Hf O O O O Hf O Hf O Hf Hf O O O O Hf O O Hf O Hf Hf Hf O O Hf Hf O Hf Hf O O O O Hf O O O O O O O O O Sc O O O Sr Sr Sr O Sr Sc Sr O Sr O O O O", "tags": "10000010011110101010001000001111110011000001101000111111111011110110100012221221221222211111122111212121121212221121112221122111221221211122122111111111111111111", "positions_angstrom": [[3.446, 6.048, 11.962], [4.351, 6.326, 8.935], [2.448, 8.462, 8.086], [2.838, 4.144, 6.246], [7.627, 9.33, 5.388], [5.653, 1.527, 7.835], [5.237, 0.658, 9.112], [7.677, 0.293, 6.083], [6.146, 0.677, 6.516], [0.632, 3.459, 13.547], [7.588, 0.968, 13.409], [3.665, 6.237, 10.39], [3.754, 7.527, 12.632], [7.079, 5.138, 6.188], [7.706, 9.919, 11.22], [1.261, 4.443, 6.496], [1.066, 3.767, 10.74], [0.442, 7.311, 6.437], [4.698, 8.934, 10.564], [1.574, 8.473, 6.703], [0.241, 3.421, 5.695], [9.214, 2.897, 6.011], [6.732, 5.158, 13.834], [8.537, 1.519, 5.352], [8.112, 7.9, 6.018], [5.745, 7.101, 8.777], [7.882, 7.853, 7.639], [10.353, 6.924, 7.887], [9.234, 4.179, 9.688], [8.877, 2.018, 16.035], [0.092, 7.57, 9.36], [9.214, 10.144, 10.651], [6.18, 5.445, 12.375], [0.349, 6.187, 10.181], [7.291, 6.694, 8.628], [4.309, 4.074, 6.924], [5.697, 9.426, 12.928], [7.28, 10.023, 12.806], [3.362, 9.729, 8.434], [4.557, 2.524, 7.237], [8.149, 4.062, 5.627], [8.451, 0.153, 7.5], [8.473, 1.536, 8.369], [9.565, 8.664, 9.978], [4.115, 10.246, 9.788], [7.405, 5.312, 7.78], [1.471, 8.398, 9.366], [3.285, 7.091, 8.0], [7.002, 2.208, 8.439], [9.685, 7.836, 5.584], [5.091, 8.272, 11.984], [8.34, 5.02, 10.754], [8.102, 6.483, 9.992], [6.804, 4.576, 11.125], [9.083, 5.159, 12.141], [0.687, 10.133, 13.201], [3.266, 1.318, 12.361], [9.172, 0.986, 9.735], [2.067, 0.534, 13.144], [4.376, 4.826, 8.359], [1.533, 3.842, 12.303], [6.171, 7.042, 11.925], [2.862, 2.9, 12.294], [0.311, 4.614, 9.599], [0.984, 4.418, 8.115], [3.319, 0.651, 10.86], [3.811, 1.857, 15.838], [9.368, 2.627, 7.609], [10.334, 10.326, 11.794], [7.318, 6.586, 5.454], [1.026, 5.926, 5.858], [5.529, 4.662, 5.999], [1.212, 10.807, 19.212], [3.823, 7.298, 21.535], [6.311, 2.051, 23.294], [3.824, 10.797, 21.536], [6.428, 3.662, 19.158], [6.353, 7.298, 21.337], [1.106, 7.294, 21.358], [5.512, 5.548, 19.525], [6.31, 5.549, 23.291], [3.511, 2.044, 23.355], [5.109, 2.07, 19.675], [8.75, 9.045, 23.357], [1.065, 5.544, 23.314], [6.31, 9.054, 23.287], [9.08, 3.791, 21.542], [4.596, 5.024, 12.463], [6.279, 10.77, 19.256], [3.76, 9.079, 17.761], [7.574, 9.27, 19.015], [10.51, 5.526, 19.642], [8.877, 8.961, 16.175], [6.352, 10.805, 21.333], [2.362, 7.295, 22.938], [10.105, 10.814, 17.9], [1.434, 7.232, 19.247], [9.464, 5.546, 17.533], [10.198, 2.042, 21.837], [9.218, 2.262, 17.959], [7.603, 10.796, 22.922], [2.417, 9.072, 19.338], [1.107, 10.796, 21.356], [2.717, 3.793, 17.605], [2.738, 7.252, 17.578], [2.362, 3.793, 22.937], [0.149, 7.276, 17.652], [10.195, 5.542, 21.84], [5.273, 3.707, 17.562], [7.603, 7.295, 22.924], [2.362, 10.795, 22.938], [9.08, 10.793, 21.54], [10.464, 8.978, 19.746], [2.406, 2.037, 19.44], [6.355, 3.794, 21.334], [1.388, 3.842, 19.229], [2.607, 5.534, 19.42], [7.516, 1.792, 18.91], [7.603, 3.792, 22.923], [3.51, 9.045, 23.354], [4.942, 5.547, 21.818], [3.943, 5.511, 17.678], [6.426, 7.438, 19.185], [1.107, 3.789, 21.355], [3.826, 3.796, 21.538], [9.293, 8.814, 18.018], [3.783, 2.024, 17.87], [3.714, 9.155, 15.744], [4.94, 9.049, 21.816], [4.943, 2.047, 21.817], [2.422, 10.873, 17.564], [1.066, 9.046, 23.314], [8.749, 5.542, 23.355], [3.896, 5.578, 15.739], [10.196, 9.045, 21.84], [8.07, 6.954, 18.15], [10.403, 2.143, 19.705], [5.104, 9.012, 19.683], [1.067, 2.046, 23.314], [8.753, 2.041, 23.356], [0.126, 3.745, 17.549], [9.08, 7.294, 21.545], [3.509, 5.546, 23.352], [5.024, 10.782, 17.732], [8.449, 10.664, 15.173], [2.057, 5.442, 12.503], [6.532, 10.14, 15.576], [8.129, 8.905, 13.606], [4.777, 3.674, 14.633], [6.999, 7.585, 15.513], [2.335, 7.355, 15.079], [8.14, 4.144, 18.287], [8.768, 3.704, 14.137], [4.787, 10.687, 15.037], [9.649, 7.343, 12.721], [10.397, 0.306, 14.415], [1.274, 1.912, 15.487], [9.091, 5.663, 15.66], [4.572, 1.291, 13.26], [5.301, 7.438, 17.572], [1.013, 8.58, 13.409]]}, "run_times": ["melt and quench of 2 cells with the learned potential PET-MAD, 64 runs (161 atoms): 1,983 to 5,101 s each on 4 vCPUs (AMD EPYC, Intel Xeon).", "r²SCAN relaxation, 127 runs (161 atoms): 94 to 748 s each on 16 vCPUs (AMD EPYC, Intel Xeon).", "HSE06 single point, 4 runs (161 atoms): 388 to 964 s each on 16 vCPUs (AMD EPYC, Intel Xeon)."]}